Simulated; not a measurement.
{"formula": "Au2Zn", "space_group": "I4/mmm", "property": "optical response and colour of a metal", "method": {"name": "r²SCAN", "program": "dft", "known_error": "In our tests on 21 metals, its reflectance near 633 nm missed the measured one by 4 percentage points in the median, but by 19 to 28 in copper, TiN and AuAl₂, and in an earlier test by 38 in VN."}, "notes": ["The spectrum is that of independent particles, without local fields or spin–orbit coupling. The free electrons' damping isn't calculated, but taken as 0.1 eV. The transitions between bands are smeared by 0.1 eV, and their lifetimes, which would smooth peaks and dips, are left out.", "A reflectance is a flat surface's at normal incidence, and the colour is that of its mirror reflection in daylight. They and ε are means over polarisations. The film is free-standing and has that mean ε, and the sunlight is AM1.5G. The sphere is far smaller than the wavelength, and a value for a range is a mean over photon energy.", "r²SCAN puts the filled d bands of Au too high, so any transitions from them begin too low, in a true metal by some tenths of an eV.", "The lowest plasmon is taken as the first energy at which ε₁ rises through zero with an ε₂ under 2, or under 5 if that zero is sharp."], "structure": {"cell": {"a": 3.013, "c": 10.744}, "sites": [["Au", "4e", 0, 0, 0.3458], ["Zn", "2a", 0, 0, 0]], "relaxed_in": "r²SCAN", "starting_structure": "a calculated one, made by putting other elements into a structure from the Materials Project or the Crystallography Open Database and relaxing it with the learned potential PET-OMat"}, "values": {"unscreened_plasma_energy_of_free_electrons_eV": 8.71, "polarisation_of_plasmon_and_onset": "none, as they are those of the mean ε", "lowest_plasmon_eV": null, "interband_onset_eV": null, "reflectance_percent": {"450 nm": 63, "550 nm": 78, "633 nm": 85, "650 nm": 86}, "permittivity_at_633_nm": {"ε1": -17, "ε2": 6.6}, "interband_ε2": {"0.5 eV": 57, "0.75 eV": 45, "1 eV": 29, "1.25 eV": 11, "1.5 eV": 5.5, "2 eV": 5.8, "3 eV": 5.6, "5 eV": 4.4}, "plasmonic_quality_−ε1/ε2_at_633_nm": 2.5, "colour_CIELAB": {"L*": 91, "a*": -1, "b*": 12, "C*": 12}, "sunlight_absorbed_by_an_opaque_piece_percent": 16, "daylight_through_a_10_nm_film_percent": 40, "width_of_hyperbolic_range_eV": 0.0, "absorption_of_a_small_sphere_in_water_um2_per_um3": {"400 to 700 nm": 26, "700 to 1350 nm": 0.97}, "mean_interband_ε2_from_800_to_2500_nm": 28}, "ground_state": {"method": "r²SCAN", "program": "dft", "energy_above_hull_meV_per_atom": 7, "magnetic_order": "none"}, "notes_on_the_results": {"notes": ["The free electrons' plasma energy is 8.71 eV (8.7 across c and 8.8 along c). The mean ε₁ first rises through zero at 5.58 eV, but with an ε₂ of 4.2 that is too damped to count as a plasmon. With such a loss a zero counts only if its width is under a fifth of its energy, and this one's width is more than that energy. The mean ε has no plasmon up to 22 eV.", "Up to 8 eV, the mean ε₂ of the transitions between bands has a local peak of 6.6 at 3.6 eV. It is already over 1 at 0.3 eV, the lowest energy that is looked at, so no onset is given.", "At 633 nm, depending on the polarisation, it reflects 85% across c and 83% along c, a contrast of 2 points.", "The absorption of a small sphere of it in water has no strong, clear peak between 0.5 and 5 eV, but rises to 87 μm² per μm³ by 5 eV. The sphere's plasmon needs ε₁ near −3.5 and a small ε₂.", "From 5.47 eV to 5.87 eV, ε₁ is negative for one polarisation and positive for another, and that is the widest of several such stretches. But to count as hyperbolic it has to be larger in size than ε₂ in both, and no such range is 0.05 eV wide. Within that stretch it comes nearest at 5.63 eV, where ε is 0.24 + 4.4i across c and −0.22 + 3.9i along c."]}, "run_times": {"this_property": ["r²SCAN single point with independent-particle optics (3 atoms, 1,200 k-points, 300-point k-mesh for the optics, 42 bands, k·p interpolation between the k-points): 20 s on 4 vCPUs (AMD EPYC)."]}}